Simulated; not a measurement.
{"formula": "Ce2BrCl5", "space_group": "Pm", "property": "refractive index and optical absorption", "method": {"name": "r²SCAN+U by independent particles, moved to HSE06's gap, without excitons, local fields, phonons or spin–orbit coupling", "program": "dft", "known_error": "We have no test on magnets, and in our tests on 54 other crystals with direct gaps over 1.2 eV, it missed the refractive index measured below the gap by 3% on average."}, "notes": ["Spin–orbit coupling, which is left out, splits a partly filled f shell, and may change the gap and this spectrum markedly.", "The onsets share the error of HSE06's gap. We have no test on such magnets, and in our tests on 44 magnetic insulators of 3d metals HSE06 missed the measured gap by 0.7 eV on average.", "Coordinates of k are in the reciprocal axes of the conventional cell.", "The remaining notes are on the crystal's structure and ground state.", "In our tests on UO₂, CeO₂ and CeF₃, the gap in r²SCAN+U was about 1 to 3 eV too narrow (against the measured gaps in Chen and Kaltsoyannis, J. Phys. Chem. C 126, 11426, 2022; Lukens et al., Chemical Science, 2023; and Itoh et al., Journal of Luminescence, 2009).", "r²SCAN+U can choose the wrong magnetic order, or give one to a crystal that really has none."], "caution": "Some of these results are doubtful; see the notes after them.", "values": {"refractive_index_at_long_wavelengths": 1.82, "electronic_permittivity": 3.3, "refractive_index_at_589_nm": 1.84, "refractive_index_at_589_nm_by_polarisation": {"along a": 1.82, "perpendicular to the ab plane": 1.83, "along b": 1.87}, "birefringence_at_long_wavelengths": 0.049, "birefringence_at_589_nm": 0.052, "abbe_number": 49, "onset_of_direct_absorption_at_1_per_μm_eV": 4.68, "onset_above_band_gap_eV": 0.05, "onset_of_direct_absorption_at_10_per_μm_eV": 6.66, "direct_absorption_at_589_nm_per_μm": 0, "efficiency_of_an_ideal_solar_cell_0.5_μm_thick_by_direct_absorption_percent": 0.0}, "structure": {"cell": {"a": 7.495, "b": 4.329, "c": 7.634, "beta": 118.55}, "sites": [["Ce", "1a", 0, 0, 0], ["Ce", "1b", 0.3369, 0.5, 0.6682], ["Br", "1a", 0.39, 0, 0.4133], ["Cl", "1a", 0.0626, 0, 0.6364], ["Cl", "1a", 0.5788, 0, 0.9392], ["Cl", "1b", 0.2718, 0.5, 0.0178], ["Cl", "1b", 0.7642, 0.5, 0.7361], ["Cl", "1b", 0.9762, 0.5, 0.2485]], "relaxed_in": "r²SCAN+U (U = 1 eV on Ce)", "starting_structure": "a calculated one from the Open Quantum Materials Database"}, "ground_state": {"method": "r²SCAN+U", "program": "dft", "energy_above_hull_meV_per_atom": 4, "magnetic_order": "ferromagnetic", "kind_of_order_is_decided_in_this_method": false}, "notes_on_the_results": {"notes": ["Every transition is moved up by 2.68 eV, which makes the least direct gap 4.64 eV, as in HSE06. That is also its band gap.", "The transition across r²SCAN+U's least direct gap, at the zone-boundary point k = (0.5, 0, 0), is forbidden or nearly so: its Kane energy 2|p|²/m is under 0.01 eV. No transition at that point up to 3.0 eV higher has a mean Kane energy of 1 eV.", "The polarisations' onsets lie close together: their spread, from where one reaches 1 per μm to where all do, is 0.02 eV.", "Up to 12 eV, the mean ε₂, smoothed by 0.1 eV, has peaks of 1.4 at 6.9 eV and 6.9 at 10.2 eV.", "The shift exceeds the gap that it corrects, so the strength of the absorption near the edge is uncertain. Where that absorption is strong, the index is uncertain too, even at long wavelengths. In a magnet one shift for all transitions is crude, and those within an ion's own shell, which colour many such crystals, are missing. Its magnetic order, with its orbitals, has less symmetry than the given structure, and so adds to any difference between polarisations. Domains, or warmth, would average that part out. r²SCAN+U misplaces the f levels of Ce, so the transitions from or to them are unreliable.", "The remaining notes are on the crystal's structure and ground state.", "The magnetic order is undecided, since the lowest states are too close to rank with confidence.", "The gap depends on the order: in r²SCAN+U and on the same k-points, another state, with opposed spins and no net moment, has a gap that is 0.06 eV wider."]}, "run_times": {"this_property": ["HSE06 single point with band energies, with its SCF unconverged (8 atoms, 45 k-points, bands at 9 k-points, spin-polarised): 37 s on 16 vCPUs (Intel Xeon).", "HSE06 single point with band energies (8 atoms, 45 k-points, bands at 9 k-points, spin-polarised): 17 min on 16 vCPUs (Intel Xeon).", "r²SCAN+U single point with independent-particle optics, 2 runs (8 atoms, 210 k-points, spin-polarised): 6.0 min (1 k-point for the optics, 39 empty bands) and 12 min (64 empty bands, k·p interpolation between the k-points) on 16 vCPUs (Intel Xeon).", "Together these used 9.3 vCPU-hours."]}}